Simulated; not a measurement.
{"formula": "Ga3AlBr6", "space_group": "Cmc2_1", "property": "effective masses", "method": {"name": "r²SCAN+rVV10 without spin–orbit coupling or phonons, as the bare bands' conductivity masses, averaged over each edge's carriers at 300 K", "program": "The DFT code and BoltzTraP2 26.3.1", "known_error": "We have no test on bands as narrow as its holes', whose masses depend strongly on the functional, and whose real carriers often hop as small polarons, while in our tests the electrons' masses of 12 semiconductors were 8% off HSE06's."}, "notes": ["A carrier's mass is the harmonic mean over directions.", "The distance to the next band is the least at one k-point, among the states within 0.1 eV of the edge.", "Coordinates of k are in the reciprocal axes of the conventional cell.", "The remaining notes are on the crystal's structure and ground state.", "The gap of a halide in r²SCAN+rVV10 is typically 25 to 35% too narrow, by our tests."], "caution": "The crystal's structure or ground state is in some doubt; see the notes after the results.", "values": {"electron_mass_mₑ": 1.0, "electron_masses_by_direction_mₑ": {"along b": 0.79, "along a": 0.99, "along c": 1.4}, "electron_density_of_states_mass_mₑ": 0.97, "effective_density_of_conduction_states_at_300_K_per_cm3": 2.4e+19, "conduction_bottom_at": "zone-boundary point k = (0, 1, 0)", "distance_to_the_next_conduction_band_eV": 0.09, "hole_mass_mₑ": 3.5, "hole_masses_by_direction_mₑ": {"along a": 1.9, "along c": 3.8, "along b": 12}, "hole_density_of_states_mass_mₑ": 6.9, "effective_density_of_valence_states_at_300_K_per_cm3": 4.6e+20, "valence_top_at": "near k = (0.61, 0.02, 0.3)", "distance_to_the_next_valence_band_eV": 0.0}, "structure": {"cell": {"a": 11.437, "b": 15.87, "c": 7.035}, "sites": [["Ga", "4a", 0, 0.0853, 0], ["Ga", "8b", 0.18, 0.4162, 0.0773], ["Al", "4a", 0, 0.279, 0.5994], ["Br", "4a", 0, 0.2437, 0.2839], ["Br", "4a", 0, 0.4256, 0.6166], ["Br", "8b", 0.1644, 0.2308, 0.7576], ["Br", "8b", 0.1773, 0.031, 0.2877]], "relaxed_in": "r²SCAN+rVV10", "starting_structure": "a calculated one from the Alexandria database"}, "ground_state": {"method": "r²SCAN+rVV10", "program": "dft", "energy_above_hull_meV_per_atom": 90, "magnetic_order": "none"}, "notes_on_the_results": {"notes": ["The remaining notes are on the crystal's structure and ground state.", "The crystal's relaxation moved far from the starting structure."]}, "run_times": {"this_property": ["r²SCAN+rVV10 single point with band energies, 6 runs (20 atoms, 16 k-points): from 13 s (bands at 24 k-points) to 1.8 min (bands at 320 k-points) on 16 vCPUs (Intel Xeon), summing to 6.3 min.", "r²SCAN+rVV10 single point with band energies (20 atoms, 16 k-points, bands at 1 k-point): 22 s on 4 vCPUs (Intel Xeon).", "BoltzTraP2, band interpolation and Boltzmann transport (20 atoms, 6 bands, 560 irreducible k-points): 10 s on 4 vCPUs (AMD EPYC).", "Together these used 1.7 vCPU-hours."]}}